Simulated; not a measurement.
{"formula": "Sr6CdSn(BO3)6", "space_group": "R-3", "property": "Seebeck coefficient against doping and temperature", "of": {"carriers": "holes"}, "method": {"name": "Boltzmann equation at a constant relaxation time, on r²SCAN's bands with spin–orbit coupling", "program": "The DFT code and BoltzTraP2 26.3.1", "known_error": "In our only tests with gaps over 1 eV in r²SCAN, on three oxides and TiCoSb, whose gaps reach 2.2 eV, it fell short of all 14 measured coefficients, typically by a third."}, "notes": ["BoltzTraP2 interpolated the bands from 76 k-points that symmetry leaves distinct, and misses further points near the edges by about 2 meV.", "Each mass is that of one parabolic band with as many holes and the same conductivity or Seebeck coefficient.", "The values without an axis are for grains of all orientations side by side.", "While one sign of carrier conducts, the coefficient depends on how the relaxation time changes with energy, and not on its length. The second set of values has scattering in proportion to the density of states, which in doped crystals missed measurements by more, nearly always falling short, and sometimes had the wrong sign.", "Doping only moves the Fermi level in the static crystal's bands, which is crude at 10²¹ per cm³. Phonon drag and polarons are left out, and whether the crystal can be so doped or so heated isn't calculated.", "The remaining notes are on the crystal's structure and ground state.", "The gap in r²SCAN is typically 20 to 30% too narrow, by our tests."], "caution": "Some of these results are doubtful; see the notes after them.", "values": {"net_doping_per_cm3": [1e+18, 1e+19, 1e+20, 1e+21], "seebeck_coefficient_microvolt_per_K": {"300 K": [780, 582, 384, 186], "600 K": [823, 625, 426, 226], "900 K": [848, 649, 451, 251]}, "seebeck_coefficient_with_scattering_by_density_of_states_microvolt_per_K": {"300 K": [740, 542, 346, 162], "600 K": [812, 614, 415, 218], "900 K": [847, 649, 450, 252]}, "seebeck_coefficient_by_axis_microvolt_per_K": {"a": {"300 K": [788, 590, 391, 192], "600 K": [824, 626, 427, 226], "900 K": [846, 648, 449, 249]}, "c": {"300 K": [757, 559, 361, 166], "600 K": [820, 622, 424, 226], "900 K": [852, 654, 455, 257]}}, "conductivity_over_relaxation_time_1e18_per_ohm_m_s": {"300 K": [0.0025, 0.025, 0.24, 2.2], "600 K": [0.0015, 0.015, 0.15, 1.4], "900 K": [0.0011, 0.011, 0.11, 1.0]}, "conductivity_over_relaxation_time_by_axis_1e18_per_ohm_m_s": {"a": {"300 K": [0.0027, 0.027, 0.27, 2.5], "600 K": [0.0018, 0.018, 0.17, 1.6], "900 K": [0.0012, 0.012, 0.12, 1.2]}, "c": {"300 K": [0.002, 0.02, 0.19, 1.6], "600 K": [0.0011, 0.011, 0.11, 1.0], "900 K": [0.00077, 0.0077, 0.077, 0.73]}}, "fermi_level_below_the_valence_band_top_eV": {"300 K": [-0.18, -0.12, -0.06, 0.0], "600 K": [-0.42, -0.3, -0.18, -0.05], "900 K": [-0.66, -0.48, -0.31, -0.12]}, "conductivity_mass_in_electron_masses": {"300 K": [11, 11, 12, 13], "600 K": [18, 18, 19, 20], "900 K": [26, 26, 26, 28]}, "seebeck_mass_in_electron_masses": {"300 K": [9.2, 9.2, 9.1, 8.5], "600 K": [6.4, 6.4, 6.4, 6.0], "900 K": [5.2, 5.2, 5.2, 4.9]}, "highest_power_factor_over_relaxation_time_1e10_W_per_m_K2_s": {"300 K": 7.7, "600 K": 7.3, "900 K": 6.4}, "doping_at_that_power_factor_per_cm3": {"300 K": 9e+20, "600 K": 1e+21, "900 K": 1e+21}, "seebeck_coefficient_at_that_power_factor_microvolt_per_K": {"300 K": 192, "600 K": 226, "900 K": 251}, "gap_of_these_bands_eV": 4.45}, "structure": {"cell": {"a": 12.254, "c": 9.199}, "sites": [["Sr", "18f", 0.0324, 0.4661, 0.3078], ["Cd", "3a", 0, 0, 0], ["Sn", "3b", 0, 0, 0.5], ["B", "18f", 0.0573, 0.1916, 0.2392], ["O", "18f", 0.0105, 0.264, 0.1868], ["O", "18f", 0.0285, 0.8677, 0.1591], ["O", "18f", 0.0371, 0.1591, 0.3874]], "relaxed_in": "r²SCAN", "starting_structure": "a calculated one from the Materials Cloud three-dimensional crystals database, as copied in the data set Massive Atomic Diversity"}, "ground_state": {"method": "r²SCAN", "program": "dft", "energy_above_hull_meV_per_atom": 0, "magnetic_order": "none"}, "notes_on_the_results": {"notes": ["The holes are so heavy that they may hop rather than move in bands, which the calculation assumes.", "The bands have a gap of 4.45 eV, against a gap of 4.45 eV without spin–orbit coupling.", "Within 0.3 eV of their top, the valence bands have maxima at the zone-boundary point k = (0, 1, 0.5) (one valley, shared by 2 bands), at the zone-boundary point k = (0.5, 0.5, 0) (one valley, 0.14 eV lower), at the zone-boundary point k = (0.5, 0, 0.5) (one valley, 0.18 eV lower) and at the zone-boundary point k = (0.5, 0, 0.5) (one valley, 0.22 eV lower). Here k is in the reciprocal axes of the conventional cell. Valleys with a barrier of under 15 meV between them count as one.", "The highest power factor is sought among the dopings of 10¹⁷ to 10²¹ per cm³ that give the coefficient the carriers' own sign, and leave the Fermi level within 0.5 eV of the gap. At 600 and 900 K it is still rising at one of those limits."]}, "run_times": {"this_property": ["r²SCAN+SOC single point with band energies, 3 runs (32 atoms, 3×3×3 k-mesh): from 30 s (bands at 19 k-points) to 53 s (bands at 70 k-points) on 16 vCPUs (Intel Xeon), summing to 2.0 min.", "BoltzTraP2, band interpolation and Boltzmann transport (32 atoms, 18 bands, 76 irreducible k-points): 5 s on 4 vCPUs (AMD EPYC).", "BoltzTraP2, band interpolation and search for valleys (32 atoms, 18 bands, 76 irreducible k-points): 2 s on 4 vCPUs (AMD EPYC).", "Together these used 32 vCPU-minutes."]}}